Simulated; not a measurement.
{"formula": "RaGdCuSe3", "space_group": "Cmcm", "property": "relaxed structure and formation energy", "method": {"name": "r²SCAN+rVV10", "program": "dft", "known_error": "On compounds with a large volume per atom in our tests, it missed measured formation enthalpies by 0.06 eV per atom and volumes by 1.7% on average."}, "notes": ["DFT took every step of the relaxation. No distortion of lower symmetry was looked for, except any that an order of spins or orbitals brings, so the crystal may be unstable against one.", "The values with spin–orbit coupling rest on a further run, with no atom moved and the spins started along c. All the others leave it out.", "The hull is built from a list of measured and predicted phases of these elements, in the same method. Most of those were relaxed by a learned potential and then loosely by DFT, which in a few left the potential's cell as it was.", "In our tests the cohesive energies of 22 transition metals missed by 0.4 eV per atom on average, and a compound carries its elements' errors in proportion.", "A label such as Se1 counts that element's sites, in the structure's order.", "Nearly all the compounds of Ra from which the hull is built are copies of like elements' compounds, so a missing competing phase is likelier than usual.", "Radium has no stable isotope, so this crystal is radioactive.", "Its gap is called direct or indirect in the zone of the magnetic cell, which is twice as large as the crystal's primitive cell and folds its bands.", "The gap in r²SCAN+rVV10 is typically 20 to 30% too narrow, by our tests.", "r²SCAN+rVV10 can choose the wrong magnetic order, or give one to a crystal that really has none."], "structure": {"cell": {"a": 4.204, "b": 14.233, "c": 10.713}, "sites": [["Ra", "4c", 0, 0.2558, 0.25], ["Gd", "4a", 0, 0, 0], ["Cu", "4c", 0, 0.5346, 0.25], ["Se", "4c", 0, 0.9367, 0.25], ["Se", "8f", 0, 0.3671, 0.5615]], "relaxed_in": "r²SCAN+rVV10", "before_relaxation": {"source": "a guess, made by putting other elements into another crystal's structure, with its cell estimated from like compounds, by learned potentials and a fit to DFT's volumes", "space_group": "Cmcm", "cell": {"a": 4.257, "b": 14.351, "c": 10.853}, "sites": [["Ra", "4c", 0, 0.2545, 0.25], ["Gd", "4a", 0, 0, 0], ["Cu", "4c", 0, 0.5326, 0.25], ["Se", "4c", 0, 0.9321, 0.25], ["Se", "8f", 0, 0.3657, 0.5651]]}}, "values": {"formation_energy_eV_per_atom": -1.8, "energy_above_hull_meV_per_atom": 0, "cohesive_energy_eV_per_atom": 4.83, "band_gap_eV": 1.3, "gap_is_direct": false, "least_direct_gap_eV": 1.51, "density_g_per_cm3": 7.09, "volume_Å3_per_atom": 26.71, "magnetic_order": "antiferromagnetic", "kind_of_order_is_decided_in_this_method": true, "net_moment_μB_per_formula_unit": 0.0, "formation_energy_with_spin_orbit_eV_per_atom": -1.798, "band_gap_with_spin_orbit_eV": 1.25, "dimensions_of_bonding": 3, "is_polar": false, "nearest_neighbours_Å": {"Cu–Se": 2.46, "Gd–Se": 2.83, "Ra–Se": 3.32}, "neighbours": {"Ra": "8 Se (2 at 3.32, 4 at 3.40 and 2 at 3.69 Å)", "Gd": "6 Se (2 at 2.83 and 4 at 2.90 Å) [GdSe₆ octahedron]", "Cu": "4 Se (2 at 2.46 and 2 at 2.52 Å) [CuSe₄ tetrahedron]", "Se1": "2 Cu at 2.52 Å (113° apart), 2 Gd at 2.83 Å and 2 Ra at 3.32 Å", "Se2": "1 Cu at 2.46 Å, 2 Gd at 2.90 Å and 3 Ra (2 at 3.40 and 1 at 3.69 Å)"}, "shortest_distances_of_other_pairs_Å": {"Gd–Cu": 3.44, "Ra–Cu": 3.79}, "lowest_mixture_of_other_formulas": [{"formula": "RaGd2Se4", "space_group": "Pnma", "share_of_atoms": 0.583, "formation_energy_eV_per_atom": -2.248, "structure_is_by_analogy": true}, {"formula": "RaCu3Se3", "space_group": "Pm-3n", "share_of_atoms": 0.292, "formation_energy_eV_per_atom": -0.807, "structure_is_by_analogy": true}, {"formula": "RaSe", "space_group": "Fm-3m", "share_of_atoms": 0.083, "formation_energy_eV_per_atom": -2.251, "structure_is_by_analogy": true}, {"formula": "Cu", "share_of_atoms": 0.042}], "energy_above_that_mixture_meV_per_atom": -66}, "notes_on_the_results": {"notes": ["Through its 8 Se, Ra shares faces with 2 Ra, edges with 4 Ra, 6 Gd and 3 Cu, and corners with 4 Gd and 4 Cu. Through its 6 Se, Gd shares edges with 6 Ra, 2 Gd and 4 Cu, and corners with 4 Ra and 2 Gd (Gd–Se–Gd 143°). Through its 4 Se, Cu shares edges with 3 Ra and 4 Gd, and corners with 4 Ra and 2 Cu (Cu–Se–Cu 113°).", "The formation energy is relative to bcc Ra, ferromagnetic hcp Gd, fcc Cu and trigonal Se.", "Another structure of this formula, one built by analogy with a form of BaLaCuSe₃, in space group Pnma, is level with the crystal, and has nearly the same volume.", "The relaxed crystal is itself among the listed phases, one built by analogy with a form of BaGdCuSe₃."]}, "run_times": {"relaxation_and_ground_state": ["r²SCAN+rVV10 single point, 3 runs (12 atoms, 48 k-points, spin-polarised): from 2.1 min (light settings) to 6.8 min on 4 vCPUs (Intel Xeon), summing to 12 min.", "r²SCAN+rVV10 single point, 10 runs (spin-polarised): from 31 s (12 atoms, 48 k-points, light settings) to 3.9 min (24 atoms, 72 k-points) on 16 vCPUs (Intel Xeon), summing to 13 min.", "r²SCAN+rVV10 relaxation (12 atoms, 48 k-points, spin-polarised, 7 steps): 2.9 min on 16 vCPUs (Intel Xeon).", "r²SCAN+rVV10 single point with band energies, 4 runs (24 atoms, spin-polarised): from 2.1 min (12 k-points, bands at 14 k-points) to 5.0 min (72 k-points, bands at 29 k-points) on 16 vCPUs, summing to 14 min.", "r²SCAN+rVV10+SOC single point with band energies, with its SCF unconverged (24 atoms, 12 k-points, bands at 14 k-points): 41 min on 16 vCPUs (Intel Xeon).", "r²SCAN+rVV10+SOC single point with band energies (24 atoms, 12 k-points, bands at 14 k-points): 22 min on 16 vCPUs (Intel Xeon).", "Together these used 25 vCPU-hours."]}}